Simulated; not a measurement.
{"formula": "Co3S4", "space_group": "Fd-3m", "property": "orbital make-up of the electronic states", "method": {"name": "r²SCAN, with Löwdin's projections of the states", "program": "our DFT code", "known_error": "In our tests on 61 crystals, our DFT code and VASP agreed within 0.05 eV on a centre and 1 point on a share nine times in ten, but another choice of orbitals often changes a share by 10 to 60% of itself, and typically moves a centre by 0.1 eV, or by 0.3 for an early metal's d and 0.7 for a metal's p."}, "notes": ["Our DFT code projects the states on free atoms' orbitals, made orthogonal by Löwdin's method, and our own script averages over energy, so counts and shares are approximate.", "A shell's centre is the mean energy of the middle 80% of its filled states, over all its element's atoms, and its marks are the means around their 10% and 90% points. Its count includes its share of the bonds, so a formally empty shell has one too.", "Energies are from the valence-band top, and states are counted down to −12 eV, or −17 for S 3p. A shell may have gaps between its marks, so its centre is a mean and needn't be a level. Weight in a distant band can pull a mark far out, and the centre too.", "The shares of the highest filled and the lowest empty state are means over any states that are degenerate with them. Those within 0.3 eV can differ, since a flatter band nearby can outweigh that state.", "The rest of the states lies in shells that aren't named, such as most elements' outer s, or in no orbital, as between the atoms. Most metals' empty p shells aren't projected on, so their neighbours' counts and shares take in part of that weight.", "The remaining notes are on the crystal's structure and ground state.", "r²SCAN's large moments can open a gap in a chalcogenide or pnictide of Fe, Co or Ni that is really a metal, as FeSe is, though a real gap may also be over twice as wide.", "r²SCAN can choose the wrong magnetic order, or give one to a crystal that really has none."], "values": {"filled_shells": {"Co 3d": {"electrons_per_atom": 7.6, "centre_eV": -2.0, "lower_mark_eV": -4.5, "upper_mark_eV": -0.6}, "S 3p": {"electrons_per_atom": 4.6, "centre_eV": -3.98, "lower_mark_eV": -6.3, "upper_mark_eV": -1.1}}, "shares_within_0.3_eV_of_the_valence_band_top_percent": {"Co 3d": 57, "S 3p": 40, "the rest": 3}, "shares_within_0.3_eV_of_the_conduction_band_bottom_percent": {"Co 3d": 69, "S 3p": 21, "the rest": 10}, "shares_of_the_highest_filled_state_percent": {"S 3p": 52, "Co 3d": 45, "the rest": 3}, "shares_of_the_lowest_empty_state_percent": {"Co 3d": 69, "S 3p": 20, "the rest": 11}}, "structure": {"origin_choice": 2, "cell": {"a": 9.446}, "sites": [["Co", "8a", 0.125, 0.125, 0.125], ["Co", "16d", 0.5, 0.5, 0.5], ["S", "32e", 0.2618, 0.2618, 0.2618]], "relaxed_in": "r²SCAN", "starting_structure": "a measured one from the Crystallography Open Database"}, "ground_state": {"method": "r²SCAN", "program": "our DFT code", "energy_above_hull_meV_per_atom": 0, "magnetic_order": "antiferromagnetic"}, "run_times": {"this_property": ["Our DFT code, r²SCAN single point with density of states (14 atoms, 6×6×6 k-mesh, 10×10×10 k-mesh for the density of states, spin-polarised): 18 s on 16 vCPUs (AMD EPYC)."]}}